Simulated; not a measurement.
{"series": "Ions by the loss of vinyl from In(vinyl)ₙ, in the gas", "what_changes": "the number of vinyl ligands, n", "about": "These values are gathered from the members' own records, and the series may have further members that aren't given here. A pair of members is compared in the methods that have both. The methods disagree on it if two put it in opposite orders, each by more than any stated margin, and it's otherwise too close to tell if one is within that margin. Signs are counted likewise. A percentage is null where the mean size is within the margin. Agreement between methods doesn't show that they're right.", "quantities": [{"quantity": "the threshold at 0 K of dissociative attachment, with the electron on what is lost, in eV", "methods_and_checks": ["A threshold is the least energy that an electron has to bring for the parts at rest, with no barrier or resonance calculated, and a negative one means that the step gives out energy. Single points in PySCF, in a triple-zeta basis with diffuse functions (quadruple zeta for CCSD(T)), on ωB97X-D3(BJ) structures, with a shared spin–orbit shift and, unless the value is vertical, zero-point energy. A member may never have been made. Each ion has the lowest form that any start reached. Other isomers weren't searched for, and may lie lower. Thresholds of attachment aren't checked against measurements."], "members": [{"member": "e⁻ + In(vinyl) → In + C2H3⁻", "ωB97M-V": 1.88, "PBE0-D3(BJ)": 1.97, "r²SCAN-D4": 1.92, "B2GP-PLYP-D3(BJ)": 2.02, "CCSD(T)": 1.92}, {"member": "e⁻ + In(vinyl)2 → In(vinyl) + C2H3⁻", "ωB97M-V": 0.71, "PBE0-D3(BJ)": 0.88, "r²SCAN-D4": 0.9, "B2GP-PLYP-D3(BJ)": 0.75, "CCSD(T)": 0.68}, {"member": "e⁻ + In(vinyl)3 → In(vinyl)2 + C2H3⁻", "ωB97M-V": 2.42, "PBE0-D3(BJ)": 2.45, "r²SCAN-D4": 2.32, "B2GP-PLYP-D3(BJ)": 2.49, "CCSD(T)": 2.47}], "agreement": {"margin": 0.05, "all methods": {"on_each_member's_sign": {"agree": 3, "disagree": 0}, "on_each_pair's_order": {"agree": 3, "disagree": 0}}, "PBE0-D3(BJ) against ωB97M-V": {"on_each_member's_sign": {"agree": 3, "disagree": 0}, "on_each_pair's_order": {"agree": 3, "disagree": 0}, "mean_difference": 0.0967, "mean_absolute_difference_as_percent_of_the_mean_size": 5.8, "mean_absolute_difference_in_changes_between_members_as_percent_of_their_mean_size": 8.2}, "r²SCAN-D4 against ωB97M-V": {"on_each_member's_sign": {"agree": 3, "disagree": 0}, "on_each_pair's_order": {"agree": 3, "disagree": 0}, "mean_difference": 0.0433, "mean_absolute_difference_as_percent_of_the_mean_size": 6.6, "mean_absolute_difference_in_changes_between_members_as_percent_of_their_mean_size": 17.0}, "B2GP-PLYP-D3(BJ) against ωB97M-V": {"on_each_member's_sign": {"agree": 3, "disagree": 0}, "on_each_pair's_order": {"agree": 3, "disagree": 0}, "mean_difference": 0.0833, "mean_absolute_difference_as_percent_of_the_mean_size": 5.0, "mean_absolute_difference_in_changes_between_members_as_percent_of_their_mean_size": 5.8}, "CCSD(T) against ωB97M-V": {"on_each_member's_sign": {"agree": 3, "disagree": 0}, "on_each_pair's_order": {"agree": 3, "disagree": 0}, "mean_difference": 0.02, "mean_absolute_difference_as_percent_of_the_mean_size": 2.4, "mean_absolute_difference_in_changes_between_members_as_percent_of_their_mean_size": 4.7}}}, {"quantity": "the threshold at 0 K of dissociative ionisation, in eV", "methods_and_checks": ["A threshold is the least energy that an electron has to bring for the parts at rest, with no barrier or resonance calculated, and a negative one means that the step gives out energy. Single points in PySCF, in a triple-zeta basis with diffuse functions (quadruple zeta for CCSD(T)), on ωB97X-D3(BJ) structures, with a shared spin–orbit shift and, unless the value is vertical, zero-point energy. A member may never have been made. Each ion has the lowest form that any start reached. Other isomers weren't searched for, and may lie lower. The check that follows covers only the members that are marked as within it. On 16 measured thresholds of dissociative ionisation (of halomethanes, three hydrides and three carbonyls), ωB97M-V is off by a mean of 0.25 eV (2.1%), which passes the limit of 3% that was set beforehand, as do its trends."], "members": [{"member": "e⁻ + In(vinyl) → In⁺ + C2H3 + 2 e⁻", "ωB97M-V": 8.34, "PBE0-D3(BJ)": 8.31, "r²SCAN-D4": 8.29, "B2GP-PLYP-D3(BJ)": 8.36, "CCSD(T)": 8.34}, {"member": "e⁻ + In(vinyl)2 → In(vinyl)⁺ + C2H3 + 2 e⁻", "ωB97M-V": 8.93, "PBE0-D3(BJ)": 8.78, "r²SCAN-D4": 8.71, "B2GP-PLYP-D3(BJ)": 8.83, "CCSD(T)": 8.91}, {"member": "e⁻ + In(vinyl)3 → In(vinyl)2⁺ + C2H3 + 2 e⁻", "ωB97M-V": 9.06, "PBE0-D3(BJ)": 8.88, "r²SCAN-D4": 8.78, "B2GP-PLYP-D3(BJ)": 8.99, "CCSD(T)": 9.12}], "agreement": {"margin": 0.05, "all methods": {"on_each_member's_sign": {"agree": 3, "disagree": 0}, "on_each_pair's_order": {"agree": 3, "disagree": 0}}, "PBE0-D3(BJ) against ωB97M-V": {"on_each_member's_sign": {"agree": 3, "disagree": 0}, "on_each_pair's_order": {"agree": 3, "disagree": 0}, "mean_difference": -0.12, "mean_absolute_difference_as_percent_of_the_mean_size": 1.4, "mean_absolute_difference_in_changes_between_members_as_percent_of_their_mean_size": 20.8}, "r²SCAN-D4 against ωB97M-V": {"on_each_member's_sign": {"agree": 3, "disagree": 0}, "on_each_pair's_order": {"agree": 3, "disagree": 0}, "mean_difference": -0.183, "mean_absolute_difference_as_percent_of_the_mean_size": 2.1, "mean_absolute_difference_in_changes_between_members_as_percent_of_their_mean_size": 31.9}, "B2GP-PLYP-D3(BJ) against ωB97M-V": {"on_each_member's_sign": {"agree": 3, "disagree": 0}, "on_each_pair's_order": {"agree": 3, "disagree": 0}, "mean_difference": -0.05, "mean_absolute_difference_as_percent_of_the_mean_size": 0.7, "mean_absolute_difference_in_changes_between_members_as_percent_of_their_mean_size": 16.7}, "CCSD(T) against ωB97M-V": {"on_each_member's_sign": {"agree": 3, "disagree": 0}, "on_each_pair's_order": {"agree": 3, "disagree": 0}, "mean_difference": 0.0133, "mean_absolute_difference_as_percent_of_the_mean_size": 0.3, "mean_absolute_difference_in_changes_between_members_as_percent_of_their_mean_size": 11.1}}}, {"quantity": "the threshold at 0 K of dissociative attachment, with the electron on what remains, in eV", "methods_and_checks": ["A threshold is the least energy that an electron has to bring for the parts at rest, with no barrier or resonance calculated, and a negative one means that the step gives out energy. Single points in PySCF, in a triple-zeta basis with diffuse functions (quadruple zeta for CCSD(T)), on ωB97X-D3(BJ) structures, with a shared spin–orbit shift and, unless the value is vertical, zero-point energy. A member may never have been made. Each ion has the lowest form that any start reached. Other isomers weren't searched for, and may lie lower. Thresholds of attachment aren't checked against measurements."], "members": [{"member": "e⁻ + In(vinyl) → In⁻ + C2H3", "note": "One determinant may give only part of the spin–orbit lowering of the free In⁻, so thresholds that produce it may be too high.", "ωB97M-V": 2.34, "PBE0-D3(BJ)": 2.12, "r²SCAN-D4": 1.93, "B2GP-PLYP-D3(BJ)": 2.39, "CCSD(T)": 2.28}, {"member": "e⁻ + In(vinyl)2 → In(vinyl)⁻ + C2H3", "ωB97M-V": 1.2, "PBE0-D3(BJ)": 1.07, "r²SCAN-D4": 0.95, "B2GP-PLYP-D3(BJ)": 1.16, "CCSD(T)": 1.11}, {"member": "e⁻ + In(vinyl)3 → In(vinyl)2⁻ + C2H3", "ωB97M-V": 1.54, "PBE0-D3(BJ)": 1.49, "r²SCAN-D4": 1.29, "B2GP-PLYP-D3(BJ)": 1.53, "CCSD(T)": 1.5}], "agreement": {"margin": 0.05, "all methods": {"on_each_member's_sign": {"agree": 3, "disagree": 0}, "on_each_pair's_order": {"agree": 3, "disagree": 0}}, "PBE0-D3(BJ) against ωB97M-V": {"on_each_member's_sign": {"agree": 3, "disagree": 0}, "on_each_pair's_order": {"agree": 3, "disagree": 0}, "mean_difference": -0.133, "mean_absolute_difference_as_percent_of_the_mean_size": 7.9, "mean_absolute_difference_in_changes_between_members_as_percent_of_their_mean_size": 14.9}, "r²SCAN-D4 against ωB97M-V": {"on_each_member's_sign": {"agree": 3, "disagree": 0}, "on_each_pair's_order": {"agree": 3, "disagree": 0}, "mean_difference": -0.303, "mean_absolute_difference_as_percent_of_the_mean_size": 17.9, "mean_absolute_difference_in_changes_between_members_as_percent_of_their_mean_size": 14.0}, "B2GP-PLYP-D3(BJ) against ωB97M-V": {"on_each_member's_sign": {"agree": 3, "disagree": 0}, "on_each_pair's_order": {"agree": 3, "disagree": 0}, "mean_difference": 0.0, "mean_absolute_difference_as_percent_of_the_mean_size": 2.0, "mean_absolute_difference_in_changes_between_members_as_percent_of_their_mean_size": 7.9}, "CCSD(T) against ωB97M-V": {"on_each_member's_sign": {"agree": 3, "disagree": 0}, "on_each_pair's_order": {"agree": 3, "disagree": 0}, "mean_difference": -0.0633, "mean_absolute_difference_as_percent_of_the_mean_size": 3.7, "mean_absolute_difference_in_changes_between_members_as_percent_of_their_mean_size": 4.4}}}]}